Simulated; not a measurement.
{"formula": "Cs3Ta(O2)4", "space_group": "I-42m", "property": "phonon spectrum", "method": {"name": "harmonic phonons by finite displacements in r²SCAN", "program": "The DFT code for the forces and phonopy 4.13 for the interpolation, with our own scripts for the force constants and sums", "known_error": "In our tests of r²SCAN on insulators without moments, the highest optical frequency at Γ, without any longitudinal shift, was typically 1.3% from the measured one (91 crystals) and the entropy at 298 K 1.2% (62), with nine in ten within about 6 and 4%, but one soft polar mode was 30% too low."}, "notes": ["The force constants are from frozen waves at 4 distinct wavevectors, on a superlattice that is at least 13 Å across.", "The LO–TO splitting is from Born charges and ε∞ found by perturbation theory with r²SCAN.", "The sums over the modes are given whether or not the crystal survives to each temperature, and leave out anharmonicity and thermal expansion.", "An instability between the calculated wavevectors could be missed, as could a weak one to a uniform strain.", "The Debye temperature is that of a Debye spectrum with the same mean frequency, and can lie far from the usual one, which rests on the sound waves.", "The dispersion's lines are in the reciprocal axes of the conventional cell, and run from Γ up to the wave that doubles the primitive cell. A point with * is interpolated, which is least sure for the lowest branches, and can make a real mode imaginary. At ζ = 0 the longitudinal modes have their shift for that direction.", "Wavevectors q are in the reciprocal axes of the conventional cell.", "The values leave out spin–orbit coupling.", "The remaining notes are on the crystal's structure and ground state.", "In a wide-gap oxide of Ti, V, Nb, Ta, Mo or W, the gap in r²SCAN is typically 0 to 15% below the measured edge of absorption, by our tests."], "structure": {"cell": {"a": 7.435, "c": 8.292}, "sites": [["Cs", "2a", 0, 0, 0], ["Cs", "4d", 0, 0.5, 0.25], ["Ta", "2b", 0, 0, 0.5], ["O", "8i", 0.1294, 0.1294, 0.3227], ["O", "8i", 0.1953, 0.1953, 0.4821]], "relaxed_in": "r²SCAN", "starting_structure": "a calculated one from the Materials Project"}, "values": {"has_imaginary_modes": false, "highest_frequency_cm-1": 898, "optical_frequencies_at_gamma_cm-1": [40, 52, 52, 57, 63, 63, 85, 91, 91, 102, 124, 124, 202, 202, 205, 244, 246, 265, 280, 280, 299, 405, 405, 454, 516, 516, 518, 543, 568, 874, 874, 879, 898], "frequencies_at_zone_boundary_cm-1": {"q = (0, 0, 1)": [23, 32, 32, 45, 45, 55, 60, 60, 65, 86, 93, 93, 98, 115, 115, 205, 205, 211, 242, 246, 278, 278, 282, 304, 405, 405, 454, 522, 522, 523, 554, 571, 874, 874, 880, 897], "q = (1/2, 1/2, 0)": [29, 35, 38, 45, 53, 55, 63, 66, 76, 78, 91, 93, 105, 110, 116, 204, 209, 215, 238, 245, 263, 289, 290, 296, 404, 411, 462, 518, 523, 537, 539, 568, 874, 877, 879, 898], "q = (1/2, 0, 1/2)": [33, 35, 42, 44, 55, 59, 64, 67, 72, 80, 85, 89, 104, 114, 119, 203, 204, 209, 241, 251, 268, 284, 286, 299, 405, 420, 454, 517, 523, 524, 552, 569, 875, 876, 880, 898]}, "dispersion_cm-1": {"(ζ, 0, 0)": {"ζ = 0": [0, 0, 0, 40, 52, 52, 57, 63, 68, 85, 91, 102, 110, 124, 129, 202, 205, 211, 244, 246, 265, 280, 288, 299, 405, 432, 455, 516, 518, 541, 543, 568, 874, 879, 879, 898], "ζ = 1/2*": [23, 32, 38, 46, 54, 58, 60, 62, 76, 87, 88, 89, 103, 113, 119, 203, 208, 211, 240, 245, 269, 284, 287, 299, 403, 422, 452, 516, 523, 535, 544, 569, 875, 877, 879, 897], "ζ = 1": [23, 32, 32, 45, 45, 55, 60, 60, 65, 86, 93, 93, 98, 115, 115, 205, 205, 211, 242, 246, 278, 278, 282, 304, 405, 405, 454, 522, 522, 523, 554, 571, 874, 874, 880, 897]}, "(ζ, ζ, 0)": {"ζ = 0": [0, 0, 0, 40, 52, 52, 57, 63, 68, 85, 91, 102, 110, 124, 129, 202, 205, 211, 244, 246, 265, 280, 288, 299, 405, 432, 455, 516, 518, 541, 543, 568, 874, 879, 879, 898], "ζ = 1/4*": [20, 33, 37, 46, 47, 52, 62, 66, 67, 83, 87, 101, 103, 120, 120, 203, 207, 213, 242, 244, 264, 284, 289, 298, 405, 421, 459, 517, 519, 539, 542, 569, 874, 878, 879, 898], "ζ = 1/2": [29, 35, 38, 45, 53, 55, 63, 66, 76, 78, 91, 93, 105, 110, 116, 204, 209, 215, 238, 245, 263, 289, 290, 296, 404, 411, 462, 518, 523, 537, 539, 568, 874, 877, 879, 898]}, "(0, 0, ζ)": {"ζ = 0": [0, 0, 0, 51, 52, 52, 57, 63, 63, 91, 91, 102, 110, 124, 124, 202, 202, 205, 246, 258, 265, 280, 280, 299, 405, 405, 456, 516, 516, 518, 568, 570, 874, 874, 882, 898], "ζ = 1/2*": [19, 19, 41, 41, 43, 46, 66, 68, 68, 86, 92, 92, 101, 120, 120, 203, 203, 205, 244, 255, 274, 278, 278, 301, 407, 407, 456, 519, 519, 520, 559, 573, 874, 874, 880, 898], "ζ = 1": [23, 32, 32, 45, 45, 55, 60, 60, 65, 86, 93, 93, 98, 115, 115, 205, 205, 211, 242, 246, 278, 278, 282, 304, 405, 405, 454, 522, 522, 523, 554, 571, 874, 874, 880, 897]}}, "density_of_states": {"bin_width_cm-1": 50, "percent_of_modes": [12, 21, 9, 0, 13, 11, 1, 0, 6, 3, 10, 4, 0, 0, 0, 0, 0, 11]}, "mean_frequency_cm-1": 300, "mean_frequency_by_element_cm-1": {"Cs": 62, "Ta": 186, "O": 403}, "debye_temperature_of_the_mean_frequency_K": 575, "widest_gap_cm-1": 301, "branch_groups": [{"branches": 15, "range_cm-1": [0, 129], "kinetic_energy_percent": {"Cs": 59, "O": 28, "Ta": 12}}, {"branches": 3, "range_cm-1": [202, 215], "kinetic_energy_percent": {"O": 92}}, {"branches": 6, "range_cm-1": [238, 304], "kinetic_energy_percent": {"O": 94}}, {"branches": 2, "range_cm-1": [403, 432], "kinetic_energy_percent": {"O": 91}}, {"branches": 1, "range_cm-1": [452, 462], "kinetic_energy_percent": {"O": 99}}, {"branches": 5, "range_cm-1": [516, 573], "kinetic_energy_percent": {"O": 91}}, {"branches": 3, "range_cm-1": [874, 882], "kinetic_energy_percent": {"O": 100}}, {"branches": 1, "range_cm-1": [897, 898], "kinetic_energy_percent": {"O": 100}}], "zero_point_energy_meV_per_atom": 55.7, "vibrational_free_energy_meV_per_atom": {"50 K": 55, "100 K": 50, "200 K": 31, "298 K": 4, "600 K": -117, "1000 K": -334}, "vibrational_entropy_J_per_K_mol_atoms": {"50 K": 5.9, "100 K": 12.7, "200 K": 22.9, "298 K": 30.3, "600 K": 45.6, "1000 K": 57.8}, "isochoric_heat_capacity_J_per_K_mol_atoms": {"50 K": 7.7, "100 K": 12.1, "200 K": 17.3, "298 K": 20.1, "600 K": 23.3, "1000 K": 24.3}, "isochoric_specific_heat_at_298_K_J_per_g_K": 0.34, "mean_on_site_force_constant_N_per_m": {"Cs": 37, "Ta": 710, "O": 217}, "rms_displacement_along_one_axis_at_298_K_Å": {"Cs": 0.161, "Ta": 0.112, "O": 0.152}, "rms_displacement_along_one_axis_at_0_K_Å": {"Cs": 0.05, "Ta": 0.034, "O": 0.069}, "rms_displacement_by_axis_at_298_K_Å": {"Cs": {"c": 0.178, "perpendicular to c": 0.151}, "Ta": {"c": 0.112, "perpendicular to c": 0.112}, "O": {"c": 0.152, "perpendicular to c": 0.151}}}, "measured": ["The measured highest Raman-active phonon that isn't an LO mode is 830 cm⁻¹, at room temperature, by Raman scattering, on a powder (Haxhillazi, thesis, 2003).", "A measured frequency includes anharmonicity, which a harmonic one leaves out, and a mode that the measurement doesn't see can lie higher."], "ground_state": {"method": "r²SCAN", "program": "dft", "energy_above_hull_meV_per_atom": 102, "magnetic_order": "none"}, "notes_on_the_results": {"notes": ["The optical frequencies at Γ are without the shift of the longitudinal modes, which takes none above the highest.", "The zone's boundary is listed only where a wave doubles the cell. The softest mode there has 96% of its kinetic energy on Cs, and moves the atoms mostly along c. Cs moves furthest."]}, "run_times": {"this_property": ["r²SCAN single point, 15 runs (12 atoms, 4×4×4 k-mesh): 13 to 20 s each on 4 vCPUs (AMD EPYC), summing to 4.7 min.", "r²SCAN single point, 36 runs (24 atoms, 32 k-points): 7 to 23 s each on 16 vCPUs (AMD EPYC), summing to 6.9 min.", "r²SCAN DFPT permittivity and Born charges with their ground state (12 atoms, 45 k-points, further k-points of its own for the field's response): 7 s on 16 vCPUs (AMD EPYC).", "phonopy, phonon spectrum and thermal properties from given force constants (12 atoms): 2 s on 4 vCPUs (AMD EPYC).", "phonopy, phonon density of states from given force constants (12 atoms): 2 s on 4 vCPUs (AMD EPYC).", "phonopy, phonon dispersion from given force constants (12 atoms): 1 s on 4 vCPUs (AMD EPYC).", "Together these used 2.2 vCPU-hours."]}}